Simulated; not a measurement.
{"formula": "CuSCN", "space_group": "P6_3mc", "property": "point defect", "of": {"defect": "N on S's site"}, "method": {"name": "HSE06 supercell at one k-point, with the atoms held where r²SCAN left them after a search in PBEsol, and corrected for its size", "program": "VASP 6.6.1, with our DFT code for the band gap and the permittivities, and pydefect 0.10.1 for the correction", "known_error": "This sort of defect wasn't checked systematically, but donors' levels deeper than 0.1 eV were 0.3 eV from measured ones on average, and anion vacancies' 0.5 eV."}, "notes": ["Charges from +1 to −1 were calculated, in a supercell of 56 atoms whose images lie 10.0 Å apart. There, at one mean-value k-point, away from Γ, VASP relaxed ten defect structures with PBEsol, and then, with r²SCAN, the best at each charge that the defect held. A relaxation stops, often at its first step in the second functional, once it is predicted to gain under 4 meV more in the first or 8 meV in the second, and that gain is counted. One that runs out of steps may have up to 50 meV left. The size correction (after Kumagai and Oba) uses a static permittivity of 4.8 to 6.4 by axis.", "Only the nearest neighbours are listed, so longer bonds may be left out.", "The remaining notes are on the crystal's structure and ground state.", "r²SCAN puts Cu's and Ag's filled d levels too high, so such a compound's gap is typically 0.6 to 1.1 eV too narrow, and can close."], "caution": "Some of these results are doubtful; see the notes after them.", "values": {"host_band_gap_eV": 3.2, "stable_charges": [0, -1], "transition_levels": [{"charges": "0/-1", "above_valence_band_eV": 0.8, "below_conduction_band_eV": 2.4}]}, "structure": {"cell": {"a": 3.789, "c": 10.915}, "sites": [["Cu", "2b", "1/3", "2/3", 0], ["C", "2b", "1/3", "2/3", 0.2793], ["N", "2b", "1/3", "2/3", 0.1726], ["S", "2b", "1/3", "2/3", 0.4315]], "relaxed_in": "r²SCAN", "starting_structure": "a calculated one from the Materials Project"}, "ground_state": {"method": "r²SCAN", "program": "our DFT code", "energy_above_hull_meV_per_atom": 286, "magnetic_order": "none"}, "notes_on_the_results": {"notes": ["VASP then ran HSE06 on three of the defect's structures and on the perfect cell, with the atoms held. Those are the states that were stable in r²SCAN or might become so, and the hybrid hasn't tested any other charge. The valence-band top is the perfect cell's highest level, moved by r²SCAN's step from its k-point to the true top, and the gap of 3.2 eV is HSE06's by our DFT code.", "As the Fermi level rises through the gap, the defect's charge goes from 0 to −1. (0/−1) lies 0.80 eV above the valence-band top and 2.40 eV below the conduction-band bottom. No positive state was found to be stable in the gap.", "Counting from the valence-band top, the study from r²SCAN's energies, in the same gap, has (0/−1) at 0.96 eV.", "At a charge of −1, it has 1 C at 1.28 Å and 3 Cu at 1.95 Å, where S had 1 C at 1.66 Å and 3 Cu at 2.31 Å, and lies 0.3 Å off the site. At a charge of 0, with one unpaired electron and 58% of the atoms' spin on two Cu and one N, it has 1 C at 1.29 Å and 3 Cu at 1.91 to 2.02 Å, where S had 1 C at 1.66 Å and 3 Cu at 2.31 Å, and lies 0.3 Å off the site, and 2 Cu atoms have moved 0.7 Å towards the defect's site.", "HSE06 often makes so wide a gap too narrow, by a few tenths of an eV or, in the widest, by over 2 eV, so levels may lie further from one edge or both than is given, and one just inside the true gap may be missed."]}, "run_times": {"this_property": ["Our DFT code, r²SCAN single point (8 atoms, 108 k-points): 6 s on 4 vCPUs (Intel Xeon 6975P-C).", "Our DFT code, HSE06 single point with band energies (8 atoms, 108 k-points, bands at 2 k-points): 28 s on 16 vCPUs (AMD EPYC).", "Our DFT code, r²SCAN single point with band energies (8 atoms, 192 k-points, bands at 4 k-points): 6 s on 4 vCPUs (Intel Xeon 6975P-C).", "Our DFT code, r²SCAN DFPT Γ-point phonons, permittivity and Born charges with their ground state (8 atoms, 147 k-points, further k-points of its own for the field's response): 1.9 min on 4 vCPUs (Intel Xeon Platinum 8259CL).", "pydefect, finite-size charge corrections, 16 runs: 2 to 4 s each on 4 vCPUs, summing to 39 s.", "Its runs, timed or not, include those on the perfect crystal, and the semilocal search for the defect's structures."]}}